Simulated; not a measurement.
{"formula": "NiSnS", "space_group": "P2_13", "property": "electric field gradients and quadrupole couplings", "method": {"name": "r²SCAN", "program": "our DFT code", "known_error": "In our tests on 74 crystals, 83 quadrupole couplings of various elements lay typically 10% from the measured ones, and within 25% four times in five, though small ones can be far off."}, "notes": ["The gradients are for atoms at rest. Vzz is the tensor's principal value of largest size. A coupling is the size of eQVzz/h, for the isotope's tabulated quadrupole moment Q (Stone, IAEA, INDC(NDS)-0833, 2021).", "Spin–orbit coupling is left out, which can move the gradients at and beside Sn. In our tests it moved some heavy elements' by next to nothing, and Bi's in Bi₂Se₃ by over half.", "The gradient at Ni is less sure than the known error says. In our repeats of gradients over 0.3 × 10²¹ V/m² that passed our other checks, our DFT code's and VASP's sizes differed by over a quarter at 17 of 48 sites of Ni and 12 of 44 of Ir, against 4% of all others."], "caution": "Some of these results are doubtful; see the notes after them.", "structure": {"cell": {"a": 5.884}, "sites": [["Ni", "4a", 0.022, 0.022, 0.022], ["Sn", "4a", 0.375, 0.375, 0.375], ["S", "4a", 0.6267, 0.6267, 0.6267]], "relaxed_in": "r²SCAN", "starting_structure": "a calculated one, made by putting other elements into a structure from the Materials Project or the Crystallography Open Database and relaxing it with the learned potential PET-OMat"}, "values": {"sites": {"Ni": {"Vzz_1e21_V_per_m2": -1.24, "asymmetry": 0.0, "isotope": "61Ni", "quadrupole_coupling_size_MHz": 4.85, "highest_NQR_line_MHz": 2.43}, "Sn": {"Vzz_1e21_V_per_m2": 19.0, "asymmetry": 0.0}, "S": {"Vzz_1e21_V_per_m2": -0.53, "asymmetry": 0.0, "Vzz_axis": "along ⟨111⟩ (towards a neighbouring Sn)", "isotope": "33S", "quadrupole_coupling_size_MHz": 0.892, "highest_NQR_line_MHz": 0.446}}}, "ground_state": {"method": "r²SCAN", "program": "our DFT code", "energy_above_hull_meV_per_atom": 0, "magnetic_order": "none"}, "notes_on_the_results": {"notes": ["Among the atoms of S, Vzz lies along 4 different directions.", "By Löwdin's projections, S's p orbital along the axis of Vzz holds 1.51 electrons, and the two across it 1.58 each on average. These counts move charge from anions to cations, so they compare only between sites with like neighbours, and to about 0.03 electron. In our tests an imbalance of under 0.2 electron followed the gradient poorly.", "At Ni and Sn, a coarser mesh of k-points may change the gradient by up to a quarter, or by 0.04 × 10²¹ V/m² where it is small.", "The remaining notes are on the crystal's structure and ground state.", "The ground state's bands, in r²SCAN, touch or overlap only slightly, and that functional can close a real gap."]}, "run_times": {"this_property": ["Our DFT code, r²SCAN single point with electric field gradients (12 atoms, 1,024 k-points): 13 s on 16 vCPUs (AMD EPYC).", "Our DFT code, r²SCAN single point with electric field gradients (12 atoms, 432 k-points): 22 s on 4 vCPUs (AMD EPYC).", "Our DFT code, r²SCAN single point (12 atoms, 432 k-points): 29 s on 4 vCPUs (AMD EPYC).", "Together these used 6.9 vCPU-minutes."]}}